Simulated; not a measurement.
{"formula": "Gd3AgO6", "space_group": "P-1", "property": "Mössbauer parameters", "of": {"nucleus": "155Gd"}, "method": {"name": "r²SCAN", "program": "dft", "known_error": "In our tests its isomer shifts missed 17 measured ones by 0.02 mm/s on average, of a range of 0.7."}, "notes": ["The parameters are for atoms at rest. Velocities are for the γ ray of 86.5 keV. The coupling is eQVzz, for the ground level's tabulated quadrupole moment Q of +1270 mb (Stone, IAEA, INDC(NDS)-0833, 2021). A site's number counts its element's sites in the structure's order.", "The isomer shift is against a source in SmPd₃, from the density at the nucleus by a straight line that is fitted to the measured shifts of 17 sites. Thirteen of those sites are in closely related silicides, and none is in an oxide. In our tests on three metals, Vzz was 0.4 to 1.6 times the measured one.", "Spin–orbit coupling is left out, which can move the gradients at and beside Gd. In our tests it moved some heavy elements' by next to nothing, and Bi's in Bi₂Se₃ by over half.", "The gradients are those of the magnetic state, whose order, uneven filling of the orbitals or slight distortion can give a site a gradient or an asymmetry that the structure's symmetry forbids.", "The remaining notes are on the crystal's structure and ground state.", "The gap in r²SCAN is typically 20 to 30% too narrow, by our tests.", "r²SCAN can choose the wrong magnetic order, or give one to a crystal that really has none."], "structure": {"cell": {"a": 3.647, "b": 5.594, "c": 7.064, "alpha": 90.5, "beta": 102.93, "gamma": 91.21}, "sites": [["Ag", "1a", 0, 0, 0], ["Gd", "1b", 0, 0, 0.5], ["Gd", "2i", 0.3876, 0.4698, 0.234], ["O", "2i", 0.1293, 0.7973, 0.7916], ["O", "2i", 0.1611, 0.3064, 0.8884], ["O", "2i", 0.4802, 0.7435, 0.4754]], "relaxed_in": "r²SCAN", "starting_structure": "a guess, made by putting other elements into another crystal's structure, and relaxing or resizing it with learned potentials"}, "values": {"sites": {"Gd1": {"isomer_shift_mm_per_s": 0.54, "quadrupole_coupling_mm_per_s": 13.37, "Vzz_1e21_V_per_m2": 30.4, "asymmetry": 0.09, "Vzz_axis": "at 65° to its shortest bond (to O)"}, "Gd2": {"isomer_shift_mm_per_s": 0.51, "quadrupole_coupling_mm_per_s": -2.86, "Vzz_1e21_V_per_m2": -6.49, "asymmetry": 0.48, "Vzz_axis": "at 14° to its shortest bond (to O)"}}, "mean_isomer_shift_mm_per_s": 0.52}, "ground_state": {"method": "r²SCAN", "program": "dft", "energy_above_hull_meV_per_atom": 0, "magnetic_order": "antiferromagnetic"}, "notes_on_the_results": {"notes": ["No hyperfine field is given, since in our tests at Eu and Gd its contact part was 3 to 8 times the whole measured field."]}, "run_times": {"this_property": ["r²SCAN single point with electric field gradients (20 atoms, 150 k-points, spin-polarised): 54 s on 16 vCPUs (Intel Xeon)."]}}